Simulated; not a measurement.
{"formula": "AgHfGe2O7", "space_group": "C2", "property": "Bader charges", "method": {"name": "r²SCAN, with Bader's analysis of the density", "program": "our DFT code", "known_error": "In our tests on over 100 crystals, our DFT code's and VASP's mean charges of an element differed by 0.01 e in the median, and by about 0.3 e at most, in perchlorates, where our DFT code's match a calculation with all the electrons."}, "notes": ["Sites are numbered by element in the order of the structure's list, and are given only where an element's atoms differ by 0.05 e or more.", "A Bader charge is not an oxidation state: in a salt it's usually smaller, and in an alloy it also counts how the atoms share the space.", "Our own script averages the atoms' charges, and gives any maximum of the density on a bond between two like atoms of a non-metal or metalloid to those atoms.", "The values leave out spin–orbit coupling.", "The remaining notes are on the crystal's structure and ground state.", "r²SCAN can choose the wrong magnetic order, or give one to a crystal that really has none."], "caution": "The crystal's structure or ground state is in some doubt; see the notes after the results.", "structure": {"cell": {"a": 6.938, "b": 8.704, "c": 4.951, "beta": 103.75}, "sites": [["Ag", "2a", 0, 0, 0], ["Hf", "2a", 0, 0.6175, 0], ["Ge", "4c", 0.2094, 0.2885, 0.4142], ["O", "2b", 0, 0.2089, 0.5], ["O", "4c", 0.107, 0.8026, 0.2749], ["O", "4c", 0.164, 0.4654, 0.2548], ["O", "4c", 0.2449, 0.6479, 0.8193]], "relaxed_in": "r²SCAN", "starting_structure": "a calculated one from the Open Quantum Materials Database"}, "values": {"mean_charges_e": {"Ag": 1.08, "Hf": 2.78, "Ge": 2.52, "O": -1.27}, "charges_of_unlike_sites_e": {"O1": -1.31, "O2": -1.25, "O3": -1.31, "O4": -1.24}, "mean_basin_volumes_Å3": {"Ag": 16.5, "Hf": 10.1, "Ge": 7.6, "O": 14.8}}, "ground_state": {"method": "r²SCAN", "program": "our DFT code", "energy_above_hull_meV_per_atom": 65, "magnetic_order": "antiferromagnetic"}, "notes_on_the_results": {"notes": ["The remaining notes are on the crystal's structure and ground state.", "Without a U, the gap in r²SCAN of a compound with moments on an open d shell can be several times too narrow."]}, "run_times": {"this_property": ["Our DFT code, r²SCAN single point with Bader charges (22 atoms, 144 k-points, spin-polarised): 55 s on 16 vCPUs (AMD EPYC)."]}}